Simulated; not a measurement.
{"material": "amorphous SiO₂/largely crystalline HfO₂ with an oxide layer of 75% Nb and 25% Sr", "family": "dipole layers between amorphous silica and largely crystalline hafnia", "design": {"dopant": "Sr", "codopant": "Nb", "share": 75}, "added_cations_1e14_per_cm2": {"Nb": 5.44, "Sr": 1.81}, "method": "Learned potentials made this structure. NEP89 quenched the two films, and PET-MAD relaxed them, and then, with every mass set to 25 u, melted the middle of the stack at 5000 K, held it at 3200 K for 4.5 ps, cooled it to 1400 K in 9 ps and then to 100 K, and relaxed it. r²SCAN at 500 eV (PAW, Γ point, dipole correction) then relaxed it for up to 12 steps, towards 0.12 eV/Å. Atoms tagged 0 stayed where the potentials put them, and those tagged 2 moved as one body. The undoped stacks' and crystalline oxides' values were calculated beforehand in the DFT code, with the same PAW files. A threshold shift is the vacuum step of a blank, which is the same stack with a layer of HfO₂, less this stack's.", "check_against_measurements": "This method missed its check: for six elements, differences between mean shifts were 0.32 V off, where 0.25 was allowed and predicting no change gives 0.44. That supports a large change's direction, and not its size. The other quantities are unchecked. No measured shift was compared for Nb. Measured with Sr alone, in other stacks: the most negative of five caps of unknown dose (Kirsch et al., Applied Physics Letters, 2008), whose shifts were 0.25 to 0.6 V in size (Sivasubramani et al., VLSI Symposium 2007).", "limits": "There is no silicon channel, gate metal or fixed charge, and the layer was put at the interface by hand. The potentials have no explicit long-range electrostatics. PET-MAD's energies favour large dipoles more than r²SCAN's do, so it probably exaggerates differences between layers. The slab's free faces can set its gap. The melt's height is fixed by an assumed volume for each oxide, which the added thickness mostly repeats.", "note": "This is one small glass. Its step scatters from glass to glass by 0.6 to 1.2 V, depending on the layer, so only the mean of many is a prediction. A state's shares are as the DFT code divides it among the atoms, and another division would give other shares.", "zero_of_the_shifts": "The blank only adds HfO₂ to HfO₂, which should shift nothing, yet its vacuum step lies 0.26 ± 0.05 V from that of the stack with no layer, for an unknown cause. So the zero of these shifts is unsure by about that much, and those from the blank were mostly more negative than the measured ones.", "threshold_shift_of_all_cells_V": {"mean": -0.516, "standard_error": 0.071, "cells": 128, "mean_from_the_stack_with_no_layer": -0.252}, "r2SCAN": {"vacuum_step_hafnia_less_silica_eV": -0.852, "slab_gap_eV": 2.944, "highest_filled_state_shares": {"Si": 0.0, "O": 0.95, "Hf": 0.05, "Sr": 0.0, "Nb": 0.0}, "lowest_empty_state_shares": {"Si": 0.0, "O": 0.32, "Hf": 0.02, "Sr": 0.0, "Nb": 0.66}, "threshold_shift_V": -1.0, "largest_force_left_eV_per_angstrom": 0.12, "dopants": {"Nb": {"effective_coordination_number": 4.2, "oxygen_bond_angstrom": 1.885, "share_of_its_oxygens_on_Si": 0.14, "share_of_its_oxygens_on_Hf": 0.5}, "Sr": {"effective_coordination_number": 4.99, "oxygen_bond_angstrom": 2.539, "share_of_its_oxygens_on_Si": 0.3, "share_of_its_oxygens_on_Hf": 0.6}}, "Si_O_Si_bridges": 43, "oxygens_on_one_Si": 10, "O_O_bonds": 0}, "structure_from_the_learned_potentials": {"cell_angstrom": [10.5, 10.5, 30.0], "elements": "Si Si Si O O O O O Si O O O O O O O O O Si O Si O O O Si O O O O O Si O Si O O Si Si O Si Si Si O O O Si O O O Si O O Si O Si Si O O O O O O O O Si O O O Si Si O Si Si Hf O O Hf Hf O Hf O O O O O O Hf O Hf O Hf Hf O O Hf Hf O O O O Hf O O Hf O O O O Hf Hf Hf O Hf O O O O O Hf O O O O O Hf O Hf Hf O Hf O O O Hf O Hf O O O O O Hf O O O O Sr Nb O Sr O O O Nb O O O O O Nb O Nb O O Nb O Nb O O O", "tags": "1010001100100101101101001010101101011000111101100110110100011001010110001221222122211212222212121222111211211122111121211121212211112222212111211111111111111111111111111", "positions_angstrom": [[4.971, 8.332, 11.493], [5.356, 6.507, 6.051], [5.484, 1.736, 9.387], [4.18, 5.397, 5.89], [1.628, 4.806, 5.818], [1.114, 8.47, 7.985], [4.509, 2.666, 10.276], [2.714, 3.12, 12.026], [8.049, 5.33, 6.263], [6.78, 2.412, 8.716], [3.831, 0.938, 12.022], [6.089, 2.103, 6.199], [2.906, 4.525, 8.114], [9.523, 5.383, 15.553], [0.042, 10.028, 6.186], [8.912, 3.039, 11.756], [3.363, 8.589, 11.423], [6.75, 5.894, 5.458], [3.029, 5.578, 9.341], [5.862, 9.419, 12.298], [1.043, 8.726, 6.393], [5.473, 8.128, 9.961], [2.514, 9.02, 5.834], [9.442, 9.755, 8.519], [0.619, 1.783, 9.649], [4.476, 9.098, 7.737], [6.084, 0.638, 10.408], [7.927, 3.803, 6.771], [1.598, 9.96, 12.766], [8.487, 1.21, 6.968], [9.828, 4.123, 10.932], [2.165, 1.413, 9.885], [0.017, 8.71, 9.143], [0.13, 4.99, 12.078], [3.513, 2.834, 6.177], [3.17, 1.982, 10.975], [9.31, 1.461, 12.031], [0.571, 7.324, 5.732], [4.574, 1.642, 6.55], [4.758, 7.742, 8.571], [3.056, 3.45, 16.069], [10.226, 1.021, 10.772], [8.096, 0.404, 12.057], [6.133, 1.548, 13.116], [0.358, 5.767, 6.171], [0.36, 3.341, 9.953], [0.936, 9.224, 10.357], [5.62, 6.753, 7.634], [9.351, 6.058, 8.697], [1.702, 5.732, 10.247], [8.962, 5.019, 9.892], [4.083, 9.208, 6.156], [4.23, 5.312, 10.409], [1.447, 5.912, 11.841], [9.804, 0.37, 7.39], [9.675, 7.404, 9.525], [4.896, 7.964, 5.432], [0.142, 5.61, 7.792], [4.504, 1.344, 8.155], [10.062, 1.43, 13.497], [5.175, 4.382, 12.779], [0.369, 1.413, 8.095], [4.37, 0.25, 5.732], [4.375, 5.529, 12.015], [9.456, 5.36, 5.436], [1.059, 7.448, 12.19], [3.315, 7.041, 8.737], [1.778, 8.804, 11.654], [6.463, 0.409, 11.98], [8.207, 6.273, 7.583], [3.06, 4.377, 6.491], [7.349, 2.369, 7.18], [6.335, 7.531, 19.095], [9.882, 5.181, 24.512], [6.385, 7.988, 24.567], [8.14, 10.056, 20.534], [1.135, 9.139, 24.136], [9.884, 10.431, 24.513], [8.133, 3.889, 24.141], [4.671, 6.346, 18.849], [1.134, 7.669, 22.746], [1.132, 5.145, 22.554], [2.882, 5.182, 24.508], [9.246, 2.981, 17.064], [6.491, 1.054, 20.884], [2.884, 1.306, 23.038], [9.819, 0.966, 20.727], [8.136, 9.138, 24.141], [6.381, 2.739, 24.568], [6.383, 1.302, 23.043], [1.133, 3.889, 24.136], [8.131, 2.418, 22.754], [6.367, 8.977, 20.622], [2.884, 6.556, 23.038], [8.023, 4.96, 20.423], [4.642, 10.395, 22.555], [7.956, 6.165, 18.835], [2.885, 7.992, 24.563], [4.639, 5.146, 22.556], [4.634, 3.889, 24.138], [3.177, 3.787, 20.197], [3.03, 6.513, 20.855], [1.059, 9.958, 20.491], [8.134, 7.668, 22.752], [6.502, 7.649, 16.93], [8.419, 3.107, 19.605], [8.133, 5.142, 22.558], [3.054, 7.717, 19.213], [9.832, 7.289, 19.144], [2.586, 2.243, 19.245], [4.636, 7.67, 22.75], [9.881, 1.303, 23.04], [9.795, 8.886, 20.69], [1.12, 8.332, 19.122], [4.01, 2.622, 15.043], [2.974, 9.138, 20.639], [8.133, 10.393, 22.558], [4.402, 2.589, 13.128], [6.383, 5.179, 24.515], [8.129, 8.729, 18.829], [4.683, 8.974, 18.761], [0.817, 3.216, 18.652], [1.132, 10.395, 22.554], [9.869, 1.797, 18.662], [9.887, 7.991, 24.564], [4.689, 10.264, 20.448], [4.637, 9.139, 24.139], [1.131, 2.418, 22.747], [0.148, 4.34, 16.986], [4.716, 1.265, 19.054], [3.302, 2.614, 17.407], [9.662, 6.139, 20.789], [6.385, 6.553, 23.042], [4.634, 2.42, 22.748], [9.883, 6.554, 23.04], [6.384, 10.429, 24.517], [2.885, 10.432, 24.506], [2.856, 7.711, 17.094], [2.882, 2.742, 24.562], [6.086, 3.862, 20.022], [4.481, 5.144, 20.487], [2.867, 1.073, 20.918], [9.884, 2.741, 24.565], [6.397, 6.283, 20.882], [1.158, 0.696, 18.909], [7.623, 3.048, 15.321], [9.763, 7.212, 15.263], [1.215, 6.856, 14.952], [4.504, 0.507, 16.648], [8.051, 7.434, 14.414], [5.212, 6.915, 12.266], [10.235, 9.084, 14.62], [8.325, 9.819, 17.145], [7.942, 0.677, 18.718], [2.856, 5.718, 12.668], [4.496, 7.498, 14.812], [6.456, 5.227, 15.375], [9.395, 8.022, 16.879], [2.96, 6.744, 15.616], [3.536, 5.034, 16.147], [6.358, 6.97, 15.238], [1.498, 3.605, 15.721], [6.353, 2.497, 17.364], [6.55, 2.259, 19.134], [9.765, 0.403, 16.938], [0.75, 0.076, 14.299], [6.987, 10.398, 16.108], [0.355, 5.982, 18.032], [2.091, 0.336, 15.438]]}, "structure_after_r2SCAN": {"cell_angstrom": [10.5, 10.5, 30.0], "elements": "Si Si Si O O O O O Si O O O O O O O O O Si O Si O O O Si O O O O O Si O Si O O Si Si O Si Si Si O O O Si O O O Si O O Si O Si Si O O O O O O O O Si O O O Si Si O Si Si Hf O O Hf Hf O Hf O O O O O O Hf O Hf O Hf Hf O O Hf Hf O O O O Hf O O Hf O O O O Hf Hf Hf O Hf O O O O O Hf O O O O O Hf O Hf Hf O Hf O O O Hf O Hf O O O O O Hf O O O O Sr Nb O Sr O O O Nb O O O O O Nb O Nb O O Nb O Nb O O O", "tags": "1010001100100101101101001010101101011000111101100110110100011001010110001221222122211212222212121222111211211122111121211121212211112222212111211111111111111111111111111", "positions_angstrom": [[4.89, 8.282, 11.528], [5.356, 6.507, 6.051], [5.465, 1.756, 9.389], [4.18, 5.397, 5.89], [1.628, 4.806, 5.818], [1.114, 8.47, 7.985], [4.447, 2.679, 10.238], [2.602, 3.08, 11.968], [8.049, 5.33, 6.263], [6.78, 2.412, 8.716], [3.738, 0.907, 11.979], [6.089, 2.103, 6.199], [2.906, 4.525, 8.114], [8.956, 5.256, 15.592], [0.042, 10.028, 6.186], [8.809, 3.011, 11.706], [3.288, 8.54, 11.443], [6.75, 5.894, 5.458], [3.005, 5.58, 9.346], [5.745, 9.402, 12.324], [1.043, 8.726, 6.393], [5.424, 8.086, 10.002], [2.514, 9.02, 5.834], [9.442, 9.755, 8.519], [0.562, 1.751, 9.662], [4.476, 9.098, 7.737], [5.995, 0.658, 10.44], [7.927, 3.803, 6.771], [1.498, 9.826, 12.874], [8.487, 1.21, 6.968], [9.749, 4.085, 10.908], [2.104, 1.364, 9.872], [0.017, 8.71, 9.143], [0.038, 4.95, 12.049], [3.513, 2.834, 6.177], [3.125, 1.964, 10.922], [9.187, 1.436, 11.999], [0.571, 7.324, 5.732], [4.574, 1.642, 6.55], [4.758, 7.742, 8.571], [2.452, 3.232, 16.05], [10.11, 0.988, 10.739], [7.936, 0.432, 12.086], [5.924, 1.517, 13.195], [0.358, 5.767, 6.171], [0.307, 3.308, 9.958], [0.91, 9.24, 10.369], [5.62, 6.753, 7.634], [9.351, 6.058, 8.697], [1.652, 5.712, 10.217], [8.92, 5.003, 9.859], [4.083, 9.208, 6.156], [4.168, 5.304, 10.457], [1.346, 5.873, 11.805], [9.804, 0.37, 7.39], [9.68, 7.4, 9.524], [4.896, 7.964, 5.432], [0.142, 5.61, 7.792], [4.504, 1.344, 8.155], [9.955, 1.326, 13.442], [4.987, 4.305, 12.866], [0.369, 1.413, 8.095], [4.37, 0.25, 5.732], [4.257, 5.484, 12.072], [9.456, 5.36, 5.436], [0.96, 7.403, 12.134], [3.315, 7.041, 8.737], [1.707, 8.764, 11.677], [6.303, 0.414, 12.029], [8.207, 6.273, 7.583], [3.06, 4.377, 6.491], [7.349, 2.369, 7.18], [5.63, 7.319, 19.124], [9.149, 4.945, 24.544], [5.653, 7.752, 24.599], [7.451, 9.827, 20.567], [0.403, 8.903, 24.168], [9.151, 10.194, 24.545], [7.4, 3.652, 24.173], [3.978, 6.121, 18.873], [0.401, 7.433, 22.778], [0.4, 4.908, 22.586], [2.15, 4.945, 24.54], [8.599, 2.832, 17.11], [5.768, 0.835, 20.91], [2.151, 1.069, 23.07], [9.099, 0.742, 20.753], [7.403, 8.902, 24.173], [5.648, 2.502, 24.6], [5.65, 1.066, 23.075], [0.4, 3.653, 24.168], [7.399, 2.181, 22.786], [5.662, 8.755, 20.636], [2.152, 6.319, 23.07], [7.3, 4.751, 20.453], [3.909, 10.158, 22.587], [7.252, 5.945, 18.858], [2.152, 7.755, 24.595], [3.906, 4.909, 22.588], [3.901, 3.652, 24.17], [2.507, 3.531, 20.219], [2.298, 6.268, 20.863], [0.366, 9.736, 20.524], [7.402, 7.432, 22.784], [5.904, 7.573, 16.964], [7.709, 2.886, 19.651], [7.4, 4.905, 22.59], [2.332, 7.48, 19.229], [9.137, 7.07, 19.197], [1.929, 2.005, 19.242], [3.904, 7.433, 22.782], [9.149, 1.066, 23.073], [9.099, 8.658, 20.747], [0.413, 8.137, 19.139], [3.418, 2.419, 15.006], [2.264, 8.886, 20.674], [7.4, 10.156, 22.59], [4.151, 2.525, 13.188], [5.65, 4.943, 24.547], [7.46, 8.507, 18.868], [3.961, 8.75, 18.782], [0.168, 2.995, 18.662], [0.399, 10.158, 22.586], [9.19, 1.603, 18.703], [9.154, 7.754, 24.596], [3.962, 10.026, 20.479], [3.905, 8.903, 24.171], [0.399, 2.182, 22.779], [-0.456, 4.142, 17.024], [4.011, 1.033, 19.091], [2.682, 2.42, 17.406], [8.943, 5.912, 20.823], [5.652, 6.316, 23.074], [3.902, 2.183, 22.78], [9.15, 6.317, 23.072], [5.652, 10.193, 24.549], [2.152, 10.195, 24.538], [2.186, 7.396, 17.101], [2.149, 2.505, 24.594], [5.383, 3.654, 20.038], [3.767, 4.928, 20.516], [2.157, 0.831, 20.94], [9.151, 2.504, 24.597], [5.679, 6.066, 20.91], [0.465, 0.489, 18.956], [6.954, 2.972, 15.453], [9.23, 7.068, 15.265], [0.683, 6.601, 14.867], [3.913, 0.277, 16.692], [7.529, 7.339, 14.441], [5.096, 6.873, 12.352], [9.853, 8.902, 14.583], [7.663, 9.604, 17.186], [7.228, 0.455, 18.755], [2.72, 5.66, 12.677], [3.942, 7.385, 14.834], [5.875, 5.183, 15.476], [8.809, 7.879, 16.874], [2.403, 6.529, 15.572], [2.97, 4.806, 16.065], [5.809, 6.911, 15.258], [0.886, 3.394, 15.739], [5.662, 2.249, 17.413], [5.855, 2.038, 19.192], [9.084, 0.211, 17.025], [0.42, -0.132, 14.302], [6.368, 10.188, 16.099], [-0.311, 5.766, 18.106], [1.593, 0.126, 15.604]]}, "run_times": ["melt and quench of 2 cells with the learned potential PET-MAD, 64 runs (169 atoms): 2,205 to 4,944 s each on 4 vCPUs (AMD EPYC, Intel Xeon).", "r²SCAN relaxation, 128 runs (169 atoms): 111 to 1,099 s each on 16 vCPUs (AMD EPYC, Intel Xeon).", "HSE06 single point, 4 runs (169 atoms): 455 to 618 s each on 16 vCPUs (AMD EPYC)."]}